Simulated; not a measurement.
{"formula": "Na3PaPu3Te8", "space_group": "R-3m", "property": "altermagnetism and spin splitting", "method": {"name": "r²SCAN+rVV10", "program": "dft", "known_error": "Its classing of a given order agreed with a second analysis for all 137 antiferromagnets in our tests, so it is as sure as the calculated order and structure."}, "notes": ["These values belong to the calculated collinear order, which may well not be the real one, and another order would have others.", "The values leave out spin–orbit coupling.", "The remaining notes are on the crystal's structure and ground state.", "Few compounds of Pa have been made, so a missing competing phase is likelier than usual.", "A partly filled 5f shell has several states in r²SCAN, and a calculation can end in one that is up to 0.1 eV per atom above the lowest, with another gap and another ranking of the magnetic orders.", "The moments on protactinium and plutonium are the spins alone, without the orbital moment, which opposes the spin and is usually as large or larger. The real moments on protactinium and plutonium, and their order, may be quite different, or they may vanish. With five 5f electrons plutonium's real moment is about 1 μB at most, and with six it is zero, so a larger spin here doesn't mean a larger real moment.", "r²SCAN+rVV10 can choose the wrong magnetic order, or give one to a crystal that really has none."], "caution": "The crystal's structure or ground state is in some doubt; see the notes after the results.", "values": {"is_altermagnet": false, "largest_spin_moment_within_a_sphere_μB": 4.98}, "structure": {"cell": {"a": 8.992, "c": 22.039}, "sites": [["Na", "9d", 0.5, 0, 0.5], ["Pa", "3a", 0, 0, 0], ["Pu", "9e", 0.5, 0, 0], ["Te", "6c", 0, 0, 0.2536], ["Te", "18h", 0.1643, 0.8357, 0.0792]], "relaxed_in": "r²SCAN+rVV10", "starting_structure": "a calculated one from the Alexandria database"}, "ground_state": {"method": "r²SCAN+rVV10", "program": "dft", "energy_above_hull_meV_per_atom": 9, "magnetic_order": "antiferromagnetic", "kind_of_order_is_decided_in_this_method": false}, "notes_on_the_results": {"notes": ["In the calculated order, spins are parallel out to 4.50 Å, and opposed in half of the Pa–Pu pairs at 7.79 Å and in half of the Pu–Pu pairs at 7.79 Å. The real crystal's pattern can be another.", "It isn't an altermagnet, since a translation takes one spin's atoms to the other's, which makes the two spins' bands the same at every k-point. None of the orders that were searched is one.", "The remaining notes are on the crystal's structure and ground state.", "The magnetic order is undecided, since the lowest states are too close to rank with confidence.", "The ground state's band edges weren't searched for again with spin–orbit coupling, so its gap with that may be too wide.", "In r²SCAN+rVV10, a gap as narrow as this crystal's is often half the real one, or less."]}}